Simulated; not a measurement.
{"subject": "A step of wet etching: the Si–Si bond of SiH(OH)₂–SiH₃, attacked in water by water, helped by NH₃, with 3 further water molecules", "context": "The cluster is a free molecule that stands for one site of silicon, with no lattice to hold it. The etchant is met in ammonia and the SC-1 clean. Clusters and etchants are crossed systematically, so this needn't be a workable etch, and one step's rate isn't a film's etch rate.", "cluster_smiles": "O[SiH:1](O)[SiH3:2]", "etchant_smiles": "[OH2:3].N", "numbered_atoms": "1 is the centre, 2 leaves it, and 3 or an atom like it attacks. Protons on N, O, S and halogens are free to move, so the names are of the starting forms.", "total_charge": 0, "method": {"search": "A learned potential (OrbMol-v2), with a correction for the solvent that we fitted to DFT, searched at random for the complexes, intermediates and saddles, with protons passing directly or by way of the other molecules. It kept only paths on which the named etchant breaks the named bond, though a water may bind the centre too, and which leave the cluster's other bonds whole. So an attack by another of the molecules, on another bond or on a capping group may be faster. Most of that search ran on a quicker network that we taught to copy the potential, which then refined the lowest. All structures are closed shells, so no path by way of radicals, or of the solid's own electrons and holes, was searched.", "structures_and_vibrations": "B3LYP-D4 in PySCF, in a C-PCM continuum of water with SMD's radii (but at least 2 Å for metals), then converged the lowest candidates, followed each saddle downhill to both its ends by relaxations in short steps, and gave the vibrations, by differences of its forces. Its basis is def2-SVP on H to F, and def2-TZVP on heavier atoms without the main groups' f functions, with diffuse functions on N, chalcogens and halogens. Every structure, vibration and energy here is from DFT or beyond. ", "energies": "Final energies are single points by PySCF, in the def2-TZVPD basis with density fitting, in SMD's continuum of water at 25 °C, with SMD18's radii for Br and I and at least 2 Å for each metal. Elements past Kr have def2's scalar-relativistic core potentials, and there is no other relativity, no spin–orbit coupling and no counterpoise correction. The second continuum is C-PCM, with 1.2 times the van der Waals radii (1.32 Å for H, and at least 2.4 Å for metals) and no surface tensions. The values in a vacuum are on the same structures. There most ions with two or more negative charges don't bind their last electrons, which only the basis holds in. CCSD(T) is a composite estimate of its basis limit in a vacuum, with ωB97M-V's solvation energy added: Hartree–Fock in quadruple zeta, MP2's correlation extrapolated from triple and quadruple zeta (both by PySCF), and Psi4's DLPNO-CCSD(T) less its local MP2 in triple zeta, with its normal cut-offs, but for a tight one on pairs and looser ones on triples. The bases are jun-cc-pV(n+d)Z for H, B to F and Al to Cl, cc-pwCVnZ for the d block, and aug-cc-pwCVnZ less its highest diffuse shell for the heavier p block, with core potentials from Cu on. The d block's outer cores and the heavier p block's d shells are correlated, and other cores are frozen. On 14 small reactions of ours, the local approximation was 0.014 eV (0.6% of their mean size) from canonical CCSD(T) on average, and at most 0.04 eV (3%), and bound every complex a little too weakly.", "charges_and_bond_orders": "Charges, Wiberg's bond orders (both in intrinsic atomic orbitals) and frontier levels are ωB97M-V's in SMD. Atoms are numbered by their lines in that point's own structure, and angles are in degrees.", "free_energies": "A free energy adds to each method's energy the zero-point and thermal terms of a rigid rotor and harmonic oscillator, with Grimme's free-rotor entropy for soft modes, at 1 mol/L. Each state is the lowest arrangement that was found for it, with no symmetry number or entropy of conformers, so values are for one bond. Changes of conformer and of hydrogen bonds, the moves of protons away from an intermediate's centre or within the reactants' and products' complexes, and a metal's uptake of water are all taken to be fast.", "barriers_and_rates": "The barrier is the largest rise in free energy along the path, from the separate reactants, their complex, or any intermediate that is reached before that rise's top. B3LYP-D4, with estimated thermal terms, judges which minima off the path are so reached. But where such a minimum seemed deep enough to raise the barrier, and its way in lay within about 30 kJ/mol of that top, ωB97M-V at 25 °C settles it for all methods. Every method's barrier is along the path that is lowest by ωB97M-V, which needn't be its own lowest. Rates are Eyring's, with no tunnelling or recrossing. The continuum is that of pure water at 25 °C at every temperature, which is a rough stand-in for a hot or concentrated bath, and its own entropy is counted in the energy. Bringing molecules together costs a gas's entropy here, so a barrier from the separate reactants probably grows too fast with temperature, by roughly 15 kJ/mol in 100 K, and these rates give no reliable activation energy."}, "known_errors": "These calculations missed their check against measurements, in every method. On 31 measured rates of molecules in water, ωB97M-V's barriers are 13 kJ/mol (17%) off on average, which is over a hundredfold in rate. It orders 49 of 53 clearly different pairs of molecules' rates rightly, but its differences are about as far off as the measured ones are large. Against 19 etch rates of Si, Ge and their compounds, each taken as one site's barrier, it's 27 kJ/mol (30%) off, and orders only 16 of 21 clear pairs rightly, so it doesn't predict selectivities. Its 22 activation energies are 30 kJ/mol (51%) too low on average. No molecule tested an oxidation, fluoride's attack on Si, or any bond of Si or Ge but Si–O, and nothing tested HfO₂, ZrO₂, a low-k film or any III–V compound but AlN. For Si–Si and Si–H bonds, ωB97M-V's barriers are 4 kJ/mol (5%) off on average against five etch rates of silicon, in baths with no oxidant. Water's own path also runs in such a bath, so a barrier above water's doesn't mean that this etchant slows the step. In our own tests, three new searches in place of the one, with an earlier and less thorough way of following them up, moved 102 barriers by 4 kJ/mol (6%) on average, 13 of them by over 10, and by at most 26. Converging and vibrating the structures again in a triple-zeta basis on every atom moved 21 smaller cases' barriers by 1.2 kJ/mol (1.4%) on average, and by at most 4. The forces leave out the grid's response. Adding it, on a finer grid, moved 34 structures' free energies by 0.3 kJ/mol on average (0.4% of a typical barrier), and by at most 3.", "separate_reactants": {"about": "The zero of every level is the cluster alone at 1 mol/L, and the etchant together with its waters at 1 mol/L, each in the continuum.", "cluster": {"centre": "Si2", "centre's_charge": 1.24, "centre's_neighbours": [{"atoms": "Si2–Si4", "group": "SiH₃, which leaves", "length_ang": 2.342, "bond_order": 0.96, "charge": 0.35}, {"atoms": "Si2–O1", "group": "OH", "length_ang": 1.658, "bond_order": 0.75, "charge": -0.92, "hydrogen_bonds_accepted": 0, "angle_from_the_leaving_atom": 106}, {"atoms": "Si2–O3", "group": "OH", "length_ang": 1.658, "bond_order": 0.75, "charge": -0.92, "hydrogen_bonds_accepted": 0, "angle_from_the_leaving_atom": 106}, {"atoms": "Si2–H6", "group": "H", "length_ang": 1.486, "bond_order": 0.87, "charge": -0.21, "angle_from_the_leaving_atom": 115}], "highest_filled_eV": -10.141, "lowest_empty_eV": 0.832}, "etchant_with_its_waters": {"molecules": "NH₃ + 4 H₂O", "highest_filled_eV": -10.638, "imaginary_modes_counted_as_real_per_cm": ["34i"]}}, "mechanism": "associative: the centre takes a new group, and the bond breaks afterwards", "lowest_path_found": [{"point": "the reactants' complex", "molecules": "Si₂H₅O₂⁻ + NH₄⁺ + 4 H₂O", "free_energy_at_25_C_kJ_per_mol": {"ωB97M-V": 15.9, "PBE0-D3(BJ)": 4.2, "r²SCAN-D4": 0.1, "LC-ωPBE-D3(BJ)": 12.5, "CCSD(T)": 19.0, "ωB97M-V in C-PCM": 16.4}, "energy_without_thermal_terms_by_ωB97M-V_kJ_per_mol": -44.8, "centre": "Si2", "centre's_charge": 1.23, "centre's_neighbours": [{"atoms": "Si2–Si4", "group": "SiH₃, which leaves", "length_ang": 2.363, "bond_order": 0.89, "charge": 0.26}, {"atoms": "Si2–O1", "group": "OH", "length_ang": 1.667, "bond_order": 0.73, "charge": -0.94, "hydrogen_bonds_accepted": 0, "angle_from_the_leaving_atom": 109}, {"atoms": "Si2–O3", "group": "O", "length_ang": 1.611, "bond_order": 0.89, "charge": -1.03, "hydrogen_bonds_accepted": 3, "angle_from_the_leaving_atom": 109}, {"atoms": "Si2–H11", "group": "H", "length_ang": 1.493, "bond_order": 0.85, "charge": -0.22, "angle_from_the_leaving_atom": 110}], "imaginary_modes_counted_as_real_per_cm": ["10i"]}, {"point": "saddle 1", "what": "Between the two ends of its descents, Si2–O5 forms.", "unstable_mode_per_cm": "69i", "that_mode_mostly_changes": ["Si2–O5"], "free_energy_at_25_C_kJ_per_mol": {"ωB97M-V": 44.9, "PBE0-D3(BJ)": 47.9, "r²SCAN-D4": 45.2, "LC-ωPBE-D3(BJ)": 47.7, "CCSD(T)": 49.8, "ωB97M-V in C-PCM": 46.5}, "energy_without_thermal_terms_by_ωB97M-V_kJ_per_mol": -9.4, "note": "By ωB97M-V, with the thermal terms, it lies under a neighbouring minimum, and so is no barrier from that side.", "centre": "Si2", "centre's_charge": 1.21, "centre's_neighbours": [{"atoms": "Si2–Si4", "group": "SiH₃, which leaves", "length_ang": 2.342, "bond_order": 0.93, "charge": 0.33}, {"atoms": "Si2–O1", "group": "OH", "length_ang": 1.684, "bond_order": 0.69, "charge": -0.88, "hydrogen_bonds_accepted": 1, "angle_from_the_leaving_atom": 114}, {"atoms": "Si2–O3", "group": "OH", "length_ang": 1.705, "bond_order": 0.67, "charge": -0.89, "hydrogen_bonds_accepted": 1, "angle_from_the_leaving_atom": 105}, {"atoms": "Si2–O5", "group": "OH₂", "length_ang": 2.41, "bond_order": 0.18, "charge": -0.79, "hydrogen_bonds_accepted": 0, "angle_from_the_leaving_atom": 77}, {"atoms": "Si2–H11", "group": "H", "length_ang": 1.473, "bond_order": 0.88, "charge": -0.19, "angle_from_the_leaving_atom": 120}], "other_imaginary_modes_counted_as_real_per_cm": ["4i"]}, {"point": "intermediate 1", "what": "an adduct", "molecules": "Si₂H₈O₃ + NH₃ + 3 H₂O", "free_energy_at_25_C_kJ_per_mol": {"ωB97M-V": 54.1, "PBE0-D3(BJ)": 49.7, "r²SCAN-D4": 42.8, "LC-ωPBE-D3(BJ)": 55.4, "CCSD(T)": 60.3, "ωB97M-V in C-PCM": 52.6}, "energy_without_thermal_terms_by_ωB97M-V_kJ_per_mol": -15.3, "centre": "Si2", "centre's_charge": 1.24, "centre's_neighbours": [{"atoms": "Si2–Si4", "group": "SiH₃, which leaves", "length_ang": 2.36, "bond_order": 0.9, "charge": 0.28}, {"atoms": "Si2–O1", "group": "OH", "length_ang": 1.702, "bond_order": 0.67, "charge": -0.88, "hydrogen_bonds_accepted": 1, "angle_from_the_leaving_atom": 120}, {"atoms": "Si2–O3", "group": "OH", "length_ang": 1.7, "bond_order": 0.67, "charge": -0.88, "hydrogen_bonds_accepted": 1, "angle_from_the_leaving_atom": 121}, {"atoms": "Si2–O9", "group": "OH₂", "length_ang": 1.919, "bond_order": 0.38, "charge": -0.74, "hydrogen_bonds_accepted": 0, "angle_from_the_leaving_atom": 90}, {"atoms": "Si2–H11", "group": "H", "length_ang": 1.542, "bond_order": 0.76, "charge": -0.29, "angle_from_the_leaving_atom": 92}]}, {"point": "saddle 2", "what": "Between the two ends of its descents, H17 moves from O5 to N6.", "unstable_mode_per_cm": "808i", "that_mode_mostly_changes": ["N6–H17", "O5–H17"], "free_energy_at_25_C_kJ_per_mol": {"ωB97M-V": 48.5, "PBE0-D3(BJ)": 43.7, "r²SCAN-D4": 36.4, "LC-ωPBE-D3(BJ)": 46.0, "CCSD(T)": 57.8, "ωB97M-V in C-PCM": 48.3}, "energy_without_thermal_terms_by_ωB97M-V_kJ_per_mol": -7.9, "note": "By ωB97M-V, with the thermal terms, it lies under a neighbouring minimum, and so is no barrier from that side.", "centre": "Si2", "centre's_charge": 1.22, "centre's_neighbours": [{"atoms": "Si2–Si4", "group": "SiH₃, which leaves", "length_ang": 2.355, "bond_order": 0.9, "charge": 0.28}, {"atoms": "Si2–O1", "group": "OH", "length_ang": 1.704, "bond_order": 0.66, "charge": -0.89, "hydrogen_bonds_accepted": 1, "angle_from_the_leaving_atom": 116}, {"atoms": "Si2–O3", "group": "OH", "length_ang": 1.795, "bond_order": 0.54, "charge": -0.92, "hydrogen_bonds_accepted": 1, "angle_from_the_leaving_atom": 90}, {"atoms": "Si2–O5", "group": "OH₂", "length_ang": 1.894, "bond_order": 0.44, "charge": -0.8, "hydrogen_bonds_accepted": 0, "angle_from_the_leaving_atom": 88}, {"atoms": "Si2–H11", "group": "H", "length_ang": 1.491, "bond_order": 0.85, "charge": -0.23, "angle_from_the_leaving_atom": 126}], "other_changing_bonds": [{"atoms": "O5–H17", "length_ang": 1.194, "bond_order": 0.44}, {"atoms": "N6–H17", "length_ang": 1.313, "bond_order": 0.41}], "other_imaginary_modes_counted_as_real_per_cm": ["33i"]}, {"point": "intermediate 2", "what": "an adduct", "molecules": "Si₂H₇O₃⁻ + NH₄⁺ + 3 H₂O", "free_energy_at_25_C_kJ_per_mol": {"ωB97M-V": 44.2, "PBE0-D3(BJ)": 39.5, "r²SCAN-D4": 32.4, "LC-ωPBE-D3(BJ)": 44.8, "CCSD(T)": 51.6, "ωB97M-V in C-PCM": 44.8}, "energy_without_thermal_terms_by_ωB97M-V_kJ_per_mol": -32.4, "centre": "Si2", "centre's_charge": 1.27, "centre's_neighbours": [{"atoms": "Si2–Si4", "group": "SiH₃, which leaves", "length_ang": 2.372, "bond_order": 0.87, "charge": 0.24}, {"atoms": "Si2–O1", "group": "OH", "length_ang": 1.817, "bond_order": 0.46, "charge": -0.86, "hydrogen_bonds_accepted": 2, "angle_from_the_leaving_atom": 94}, {"atoms": "Si2–O3", "group": "OH", "length_ang": 1.707, "bond_order": 0.67, "charge": -0.93, "hydrogen_bonds_accepted": 0, "angle_from_the_leaving_atom": 119}, {"atoms": "Si2–O7", "group": "OH", "length_ang": 1.716, "bond_order": 0.64, "charge": -0.89, "hydrogen_bonds_accepted": 1, "angle_from_the_leaving_atom": 119}, {"atoms": "Si2–H11", "group": "H", "length_ang": 1.562, "bond_order": 0.74, "charge": -0.32, "angle_from_the_leaving_atom": 90}]}, {"point": "saddle 3", "what": "Between the two ends of its descents, Si2–Si4 breaks.", "unstable_mode_per_cm": "153i", "that_mode_mostly_changes": ["Si2–Si4"], "free_energy_at_25_C_kJ_per_mol": {"ωB97M-V": 48.3, "PBE0-D3(BJ)": 47.6, "r²SCAN-D4": 44.6, "LC-ωPBE-D3(BJ)": 64.0, "CCSD(T)": 59.0, "ωB97M-V in C-PCM": 47.2}, "energy_without_thermal_terms_by_ωB97M-V_kJ_per_mol": -21.2, "centre": "Si2", "centre's_charge": 1.53, "centre's_neighbours": [{"atoms": "Si2–Si4", "group": "SiH₃, which leaves", "length_ang": 2.972, "bond_order": 0.38, "charge": -0.19}, {"atoms": "Si2–O1", "group": "OH", "length_ang": 1.7, "bond_order": 0.63, "charge": -0.89, "hydrogen_bonds_accepted": 1, "angle_from_the_leaving_atom": 173}, {"atoms": "Si2–O3", "group": "OH", "length_ang": 1.669, "bond_order": 0.7, "charge": -0.88, "hydrogen_bonds_accepted": 1, "angle_from_the_leaving_atom": 86}, {"atoms": "Si2–O7", "group": "OH", "length_ang": 1.672, "bond_order": 0.7, "charge": -0.88, "hydrogen_bonds_accepted": 1, "angle_from_the_leaving_atom": 87}, {"atoms": "Si2–H11", "group": "H", "length_ang": 1.476, "bond_order": 0.82, "charge": -0.21, "angle_from_the_leaving_atom": 74}]}, {"point": "intermediate 3", "what": "an intermediate with the bond broken and a new group on the centre", "molecules": "SiH₄O₃ + SiH₃⁻ + NH₄⁺ + 3 H₂O", "free_energy_at_25_C_kJ_per_mol": {"ωB97M-V": 13.5, "PBE0-D3(BJ)": 14.3, "r²SCAN-D4": 7.8, "LC-ωPBE-D3(BJ)": 32.7, "CCSD(T)": 24.8, "ωB97M-V in C-PCM": 16.0}, "energy_without_thermal_terms_by_ωB97M-V_kJ_per_mol": -52.6, "centre": "Si2", "centre's_charge": 1.67, "centre's_neighbours": [{"atoms": "Si2–Si4", "group": "SiH₃, which leaves", "length_ang": 4.255, "bond_order": 0, "charge": -0.25}, {"atoms": "Si2–O1", "group": "OH", "length_ang": 1.633, "bond_order": 0.8, "charge": -0.94, "hydrogen_bonds_accepted": 0, "angle_from_the_leaving_atom": 78}, {"atoms": "Si2–O3", "group": "OH", "length_ang": 1.637, "bond_order": 0.76, "charge": -0.92, "hydrogen_bonds_accepted": 1, "angle_from_the_leaving_atom": 43}, {"atoms": "Si2–O7", "group": "OH", "length_ang": 1.662, "bond_order": 0.71, "charge": -0.89, "hydrogen_bonds_accepted": 1, "angle_from_the_leaving_atom": 141}, {"atoms": "Si2–H11", "group": "H", "length_ang": 1.473, "bond_order": 0.84, "charge": -0.22, "angle_from_the_leaving_atom": 102}]}, {"point": "saddle 4", "what": "Between the two ends of its descents, H12 moves from O3 to Si4.", "unstable_mode_per_cm": "1063i", "that_mode_mostly_changes": ["O3–H12", "Si4–H12"], "free_energy_at_25_C_kJ_per_mol": {"ωB97M-V": 18.6, "PBE0-D3(BJ)": 15.3, "r²SCAN-D4": 3.7, "LC-ωPBE-D3(BJ)": 33.2, "CCSD(T)": 29.9, "ωB97M-V in C-PCM": 22.0}, "energy_without_thermal_terms_by_ωB97M-V_kJ_per_mol": -39.4, "centre": "Si2", "centre's_charge": 1.65, "centre's_neighbours": [{"atoms": "Si2–Si4", "group": "SiH₃, which leaves", "length_ang": 4.107, "bond_order": 0, "charge": -0.04}, {"atoms": "Si2–O1", "group": "OH", "length_ang": 1.643, "bond_order": 0.77, "charge": -0.94, "hydrogen_bonds_accepted": 0, "angle_from_the_leaving_atom": 80}, {"atoms": "Si2–O3", "group": "OH", "length_ang": 1.617, "bond_order": 0.83, "charge": -0.99, "hydrogen_bonds_accepted": 1, "angle_from_the_leaving_atom": 41}, {"atoms": "Si2–O7", "group": "OH", "length_ang": 1.673, "bond_order": 0.69, "charge": -0.9, "hydrogen_bonds_accepted": 1, "angle_from_the_leaving_atom": 143}, {"atoms": "Si2–H11", "group": "H", "length_ang": 1.477, "bond_order": 0.84, "charge": -0.23, "angle_from_the_leaving_atom": 102}], "other_changing_bonds": [{"atoms": "O3–H12", "length_ang": 1.197, "bond_order": 0.43}, {"atoms": "Si4–H12", "length_ang": 1.886, "bond_order": 0.5}]}, {"point": "the products' complex", "molecules": "SiH₃O₃⁻ + SiH₄ + NH₄⁺ + 3 H₂O", "free_energy_at_25_C_kJ_per_mol": {"ωB97M-V": -103.1, "PBE0-D3(BJ)": -90.5, "r²SCAN-D4": -108.4, "LC-ωPBE-D3(BJ)": -96.4, "CCSD(T)": -95.4, "ωB97M-V in C-PCM": -94.2}, "energy_without_thermal_terms_by_ωB97M-V_kJ_per_mol": -152.8, "centre": "Si2", "centre's_charge": 1.64, "centre's_neighbours": [{"atoms": "Si2–Si4", "group": "SiH₄, which leaves", "length_ang": 4.23, "bond_order": 0, "charge": 0.57}, {"atoms": "Si2–O1", "group": "OH", "length_ang": 1.652, "bond_order": 0.73, "charge": -0.95, "hydrogen_bonds_accepted": 0}, {"atoms": "Si2–O3", "group": "OH", "length_ang": 1.665, "bond_order": 0.72, "charge": -0.93, "hydrogen_bonds_accepted": 0}, {"atoms": "Si2–O9", "group": "O", "length_ang": 1.601, "bond_order": 0.89, "charge": -1.04, "hydrogen_bonds_accepted": 3}, {"atoms": "Si2–H11", "group": "H", "length_ang": 1.483, "bond_order": 0.81, "charge": -0.25}]}], "barrier": {"at_25_C_kJ_per_mol": {"ωB97M-V": 54.1, "PBE0-D3(BJ)": 49.7, "r²SCAN-D4": 45.2, "LC-ωPBE-D3(BJ)": 64.0, "CCSD(T)": 60.3, "ωB97M-V in C-PCM": 52.6}, "range_over_the_methods_kJ_per_mol": 18.8, "that_range_as_percent_of_ωB97M-V's_barrier": 35, "by_ωB97M-V_it_runs": "from the separate reactants to intermediate 1", "its_parts_by_ωB97M-V_kJ_per_mol": {"energy_in_a_vacuum": -53.7, "the_continuum": 38.3, "zero_point_energy": 14.3, "thermal_enthalpy": -2.7, "minus_T_times_entropy": 57.8}, "the_same_rise_by_the_structures'_B3LYP-D4_kJ_per_mol": 60.9}, "rates": [{"celsius": 25, "barrier_by_ωB97M-V_kJ_per_mol": 54.1, "log10_of_the_rate_per_second_with_1_mol_per_L_of_etchant": {"ωB97M-V": 3.3, "PBE0-D3(BJ)": 4.1, "r²SCAN-D4": 4.9, "LC-ωPBE-D3(BJ)": 1.6, "CCSD(T)": 2.2, "ωB97M-V in C-PCM": 3.6}, "log10_of_the_dilute_rate_constant_from_the_separate_reactants_by_ωB97M-V_L_per_mol_s": 3.3}, {"celsius": 80, "barrier_by_ωB97M-V_kJ_per_mol": 65.1, "log10_of_the_rate_per_second_with_1_mol_per_L_of_etchant": {"ωB97M-V": 3.2, "PBE0-D3(BJ)": 3.9, "r²SCAN-D4": 4.6, "LC-ωPBE-D3(BJ)": 1.8, "CCSD(T)": 2.3, "ωB97M-V in C-PCM": 3.5}}], "another_path": {"mechanism": "associative: the centre takes a new group, and the bond breaks afterwards", "points": ["the reactants' complex", "saddle 1", "intermediate 1", "saddle 2", "intermediate 2", {"point": "saddle 5", "what": "Between the two ends of its descents, Si2–Si4 breaks and H16 moves from O8 to Si4.", "unstable_mode_per_cm": "151i", "that_mode_mostly_changes": ["Si2–Si4"], "free_energy_at_25_C_kJ_per_mol": {"ωB97M-V": 48.6, "PBE0-D3(BJ)": 48.8, "r²SCAN-D4": 46.4, "LC-ωPBE-D3(BJ)": 62.8, "CCSD(T)": 59.4, "ωB97M-V in C-PCM": 50.3}, "energy_without_thermal_terms_by_ωB97M-V_kJ_per_mol": -14.5, "centre": "Si2", "centre's_charge": 1.54, "centre's_neighbours": [{"atoms": "Si2–Si4", "group": "SiH₃, which leaves", "length_ang": 2.984, "bond_order": 0.37, "charge": -0.2}, {"atoms": "Si2–O1", "group": "OH", "length_ang": 1.696, "bond_order": 0.63, "charge": -0.89, "hydrogen_bonds_accepted": 1, "angle_from_the_leaving_atom": 174}, {"atoms": "Si2–O3", "group": "OH", "length_ang": 1.657, "bond_order": 0.74, "charge": -0.91, "hydrogen_bonds_accepted": 0, "angle_from_the_leaving_atom": 87}, {"atoms": "Si2–O8", "group": "OH", "length_ang": 1.683, "bond_order": 0.67, "charge": -0.86, "hydrogen_bonds_accepted": 2, "angle_from_the_leaving_atom": 86}, {"atoms": "Si2–H11", "group": "H", "length_ang": 1.475, "bond_order": 0.82, "charge": -0.22, "angle_from_the_leaving_atom": 73}]}, "the products' complex"], "barrier_at_25_C_kJ_per_mol": {"ωB97M-V": 54.1, "PBE0-D3(BJ)": 49.7, "r²SCAN-D4": 46.4, "LC-ωPBE-D3(BJ)": 62.8, "CCSD(T)": 60.3, "ωB97M-V in C-PCM": 52.6}}, "net_reaction": {"about": "That bond's reaction with the neutral reagent, between separate molecules in the continuum with no explicit water, each at 1 mol/L but for water, which is pure. Against eight measured equilibria, ωB97M-V's net reactions are 28 kJ/mol (109%) too favourable for the four in which HF replaces a borate's OH, and 6 (47%) off on average for the rest.", "smiles": "O + O[SiH](O)[SiH3] >> O[SiH](O)O + [SiH4]", "free_energy_at_25_C_kJ_per_mol": {"ωB97M-V": -132.4, "PBE0-D3(BJ)": -112.4, "r²SCAN-D4": -127.3, "LC-ωPBE-D3(BJ)": -118.0, "CCSD(T)": -127.7, "ωB97M-V in C-PCM": -136.5}, "energy_without_thermal_terms_by_ωB97M-V_kJ_per_mol": -118.3}, "starts_in_the_search": 9663, "series": ["Si–SiH₃, with H or OH on the centre, in which what changes is the number of OH groups on the centre", "SiH(OH)₂–SiH₃ with each etchant"], "structures_ang": {"the separate cluster": ["O -0.580 -1.739 -0.447", "Si -0.658 -0.163 0.062", "O -0.784 -0.036 1.710", "Si 1.394 0.815 -0.506", "H -1.400 -2.255 -0.507", "H -1.851 0.473 -0.554", "H -1.647 -0.178 2.130", "H 1.439 2.221 -0.027", "H 2.509 0.057 0.121", "H 1.578 0.806 -1.981"], "the reactants' complex": ["O 0.705 -0.876 -2.742", "Si 1.215 -0.847 -1.155", "O 0.034 -0.539 -0.104", "Si 2.882 0.813 -0.928", "O -1.547 1.483 -0.779", "N 0.244 0.406 2.381", "O -1.948 -1.184 3.283", "O -0.639 1.450 -3.356", "O -1.758 -2.252 0.776", "H 0.237 -0.062 -3.055", "H 1.808 -2.205 -0.973", "H -1.239 2.257 -0.284", "H 3.392 0.891 0.472", "H 4.065 0.592 -1.810", "H 2.336 2.161 -1.262", "H -1.048 1.553 -2.458", "H -0.952 0.730 -0.484", "H 0.070 1.415 2.416", "H -0.514 -0.102 2.887", "H 1.148 0.210 2.823", "H -1.948 -1.641 2.401", "H -1.763 -1.881 3.930", "H -1.386 1.331 -3.963", "H 0.242 0.061 1.364", "H -1.081 -1.619 0.380", "H -2.557 -2.141 0.240"], "saddle 1": ["O 0.368 0.287 -1.069", "Si -1.203 0.417 -0.476", "O -2.103 0.725 -1.891", "Si -1.576 2.287 0.883", "O -0.116 -0.182 1.589", "N 2.364 0.965 1.764", "O 2.136 -1.782 -0.632", "O -2.286 -1.206 -3.866", "O 0.529 -2.898 1.295", "H 0.441 0.483 -2.017", "H -1.807 -0.881 -0.131", "H -2.047 1.611 -2.283", "H -2.524 1.948 1.979", "H -2.178 3.410 0.108", "H -0.316 2.786 1.494", "H 0.051 -1.151 1.570", "H 0.798 0.236 1.676", "H 2.559 1.472 2.631", "H 2.478 1.636 1.001", "H 3.109 0.272 1.656", "H 2.940 -1.405 -0.243", "H 1.537 -1.011 -0.772", "H -3.152 -1.623 -3.746", "H -2.244 -0.517 -3.163", "H 1.194 -2.612 0.620", "H 1.050 -3.267 2.024"], "intermediate 1": ["O 0.700 -0.706 -1.204", "Si -0.947 -0.758 -0.782", "O -1.423 -1.677 0.568", "Si -2.474 0.698 -1.839", "O 2.918 0.025 0.227", "N 0.454 2.758 -0.615", "O 0.098 -2.352 2.775", "O 1.255 0.125 2.427", "O -0.544 0.611 0.502", "H 0.928 -1.356 -1.886", "H -1.267 -1.889 -1.780", "H -1.765 -2.542 0.299", "H -2.632 2.087 -1.319", "H -3.827 0.066 -1.805", "H -2.113 0.812 -3.284", "H 3.561 -0.695 0.152", "H 2.149 -0.254 -0.329", "H 1.305 3.060 -0.134", "H 0.716 2.577 -1.588", "H -0.182 3.559 -0.623", "H 0.638 -3.115 2.520", "H -0.450 -2.149 1.979", "H 1.983 0.034 1.769", "H 0.990 -0.798 2.652", "H -0.158 1.483 0.064", "H 0.085 0.397 1.255"], "saddle 2": ["O 0.625 0.197 -0.847", "Si -1.042 -0.101 -0.659", "O -1.503 0.552 -2.266", "Si -2.292 1.589 0.404", "O -0.669 -0.824 1.051", "N 0.893 0.485 2.510", "O 2.557 -1.587 -0.201", "O 0.604 1.957 -3.191", "O 0.690 -3.238 0.936", "H 0.846 0.732 -1.633", "H -1.543 -1.459 -1.014", "H -1.618 -0.140 -2.935", "H -3.728 1.194 0.521", "H -2.277 2.874 -0.355", "H -1.834 1.902 1.789", "H -0.293 -1.737 1.014", "H 0.068 -0.201 1.755", "H 1.117 1.385 2.076", "H 1.773 -0.021 2.641", "H 0.503 0.677 3.437", "H 3.134 -1.183 0.464", "H 1.889 -0.888 -0.427", "H 0.560 2.875 -2.883", "H -0.278 1.566 -2.958", "H 0.377 -3.855 0.257", "H 1.442 -2.750 0.515"], "intermediate 2": ["O 0.654 0.041 -0.935", "Si -0.865 0.925 -1.394", "O -0.791 0.165 -2.921", "Si 0.117 3.068 -1.136", "O 2.016 0.778 1.290", "N 0.197 -2.573 -0.259", "O -1.565 0.163 -0.025", "O -0.423 0.140 2.467", "O -0.221 -2.566 2.539", "H 1.316 0.083 -1.640", "H -2.237 1.587 -1.738", "H -1.540 0.409 -3.483", "H -0.339 3.993 -2.221", "H 1.608 3.176 -1.103", "H -0.359 3.699 0.136", "H 2.706 0.113 1.435", "H -0.658 -2.894 -0.724", "H 0.974 -3.177 -0.545", "H 0.395 -1.570 -0.541", "H 0.070 -2.632 0.780", "H -2.502 0.390 0.060", "H 1.561 0.501 0.450", "H -0.882 0.170 1.591", "H 0.496 0.405 2.233", "H -0.280 -1.576 2.616", "H 0.551 -2.818 3.068"], "saddle 3": ["O -2.164 -0.062 -0.437", "Si -1.199 -1.254 0.295", "O -0.645 -0.257 1.513", "Si 0.193 -3.456 1.724", "O 0.990 0.637 -2.319", "N 0.420 2.320 0.874", "O -0.156 -1.544 -0.979", "O -1.162 2.239 -1.485", "O 2.785 1.469 -0.436", "H -2.863 -0.400 -1.016", "H -2.221 -2.282 0.576", "H -0.008 -0.719 2.082", "H -0.121 -4.718 0.935", "H -0.641 -3.754 2.960", "H 1.562 -3.851 2.262", "H 0.277 1.301 -2.192", "H 0.618 -0.172 -1.902", "H 0.450 3.044 1.597", "H 1.378 2.125 0.503", "H 0.025 1.435 1.254", "H 0.532 -2.193 -0.760", "H -0.183 2.613 0.082", "H -1.824 2.746 -1.979", "H -1.626 1.433 -1.142", "H 2.217 1.159 -1.190", "H 3.368 2.142 -0.817"], "intermediate 3": ["O -0.416 -1.931 -1.391", "Si 0.261 -2.346 0.035", "O -0.100 -1.297 1.239", "Si -3.121 -0.104 1.316", "O 2.785 0.245 -0.931", "N 1.121 1.282 1.140", "O 1.921 -2.271 -0.016", "O 0.294 0.522 -2.215", "O -1.010 2.291 -0.476", "H -0.213 -1.016 -1.741", "H -0.173 -3.727 0.311", "H -1.074 -0.964 1.299", "H -3.275 1.222 0.553", "H -3.873 0.345 2.565", "H -4.284 -0.813 0.631", "H 3.689 0.307 -1.274", "H 2.663 -0.686 -0.640", "H 1.916 1.132 0.490", "H 0.387 1.834 0.654", "H 0.721 0.348 1.365", "H 2.386 -2.956 -0.522", "H 1.432 1.760 1.991", "H -0.186 1.177 -1.661", "H 1.215 0.533 -1.877", "H -1.835 1.915 -0.106", "H -1.230 3.199 -0.737"], "saddle 4": ["O -0.425 -1.923 -1.395", "Si 0.234 -2.303 0.061", "O -0.147 -1.252 1.231", "Si -3.016 -0.130 1.320", "O 2.794 0.239 -0.898", "N 1.063 1.250 1.153", "O 1.904 -2.263 -0.027", "O 0.330 0.543 -2.229", "O -0.995 2.344 -0.530", "H -0.215 -1.015 -1.748", "H -0.198 -3.690 0.330", "H -1.271 -0.843 1.276", "H -3.243 1.129 0.492", "H -3.627 0.328 2.627", "H -4.143 -0.982 0.774", "H 3.698 0.279 -1.244", "H 2.648 -0.693 -0.615", "H 1.886 1.124 0.538", "H 0.363 1.837 0.661", "H 0.637 0.302 1.311", "H 2.331 -2.943 -0.572", "H 1.337 1.684 2.039", "H -0.152 1.210 -1.692", "H 1.243 0.543 -1.866", "H -1.834 1.971 -0.198", "H -1.201 3.254 -0.795"], "the products' complex": ["O -0.310 -2.135 1.355", "Si 0.556 -0.769 1.691", "O -0.300 0.053 2.859", "Si -2.800 0.273 -0.663", "O 3.418 0.759 -0.198", "N 0.252 2.644 0.203", "O -0.195 -3.170 -1.177", "O 0.685 -0.768 -2.090", "O 0.866 0.113 0.390", "H -0.268 -2.519 0.443", "H 1.793 -1.146 2.417", "H -1.201 0.332 2.634", "H -2.599 0.466 0.794", "H -2.484 -1.126 -1.033", "H -4.216 0.564 -1.000", "H 3.836 1.051 0.625", "H 2.492 0.506 0.065", "H -0.613 2.861 0.710", "H 0.493 1.580 0.298", "H 0.124 2.891 -0.784", "H 0.114 -2.343 -1.630", "H -1.093 -3.318 -1.509", "H 0.768 -0.414 -1.153", "H 1.592 -0.802 -2.429", "H 1.012 3.214 0.590", "H -1.920 1.203 -1.409"], "saddle 5": ["O 1.229 0.733 -1.354", "Si 0.760 1.501 0.084", "O -0.261 2.571 -0.663", "Si 0.209 2.981 2.616", "O -0.379 -3.831 -0.529", "N -1.731 -1.358 -0.865", "O -0.612 -0.141 -3.172", "O 0.063 0.170 0.842", "O 1.442 -2.262 0.785", "H 1.949 0.089 -1.280", "H 2.065 1.938 0.615", "H 0.034 -4.165 -1.339", "H -0.923 3.460 3.515", "H 0.961 4.295 2.467", "H 1.092 2.341 3.678", "H -0.302 0.388 1.715", "H 0.343 -3.352 -0.049", "H -1.497 -0.944 -1.794", "H -2.743 -1.348 -0.710", "H -0.738 3.128 -0.028", "H -1.061 0.626 -3.561", "H 0.085 0.240 -2.582", "H -1.249 -0.794 -0.140", "H -1.360 -2.334 -0.814", "H 0.966 -1.406 0.873", "H 1.657 -2.526 1.692"]}, "run_times": ["search by a learned potential (OrbMol-v2) plus a model of solvation (26 atoms): 783 s on 32 vCPUs (AMD EPYC).", "convergence of saddles, with the descents to their ends, by B3LYP-D4 in C-PCM water, in PySCF, 6 runs (26 atoms): 422 to 702 s each on 8 vCPUs (AMD EPYC).", "relaxation of the lowest candidates by B3LYP-D4 in C-PCM water, in PySCF, 5 runs (26 atoms): 302 to 442 s each on 8 vCPUs (AMD EPYC, Intel Xeon).", "vibrations by B3LYP-D4 in C-PCM water, in PySCF, 10 runs (26 atoms): 432 to 1,063 s each on 16 vCPUs (AMD EPYC, Intel Xeon).", "def2-TZVPD single points in PySCF, in four functionals in SMD water, and in ωB97M-V also in C-PCM and a vacuum, 17 runs (3 to 26 atoms): 18 to 1,867 s each on 4 vCPUs (AMD EPYC, Intel Xeon).", "search by a learned potential (OrbMol-v2) plus a model of solvation, 4 runs (3 to 10 atoms): 10 to 215 s each on 4 vCPUs (AMD EPYC).", "relaxation of the lowest candidates by B3LYP-D4 in C-PCM water, in PySCF, 5 runs (3 to 16 atoms): 15 to 155 s each on 4 vCPUs (AMD EPYC).", "vibrations by B3LYP-D4 in C-PCM water, in PySCF, 5 runs (3 to 16 atoms): 7 to 267 s each on 4 vCPUs (AMD EPYC).", "search by a learned potential (OrbMol-v2) plus a model of solvation (16 atoms): 433 s on 16 vCPUs (AMD EPYC)."]}